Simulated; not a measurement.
{"formula": "Ag2Cr2SbS6", "space_group": "C2/m", "property": "phonon spectrum", "method": {"name": "harmonic phonons by finite displacements in r²SCAN", "program": "The DFT code for the forces and phonopy 4.13 for the interpolation, with our own scripts for the force constants and sums", "known_error": "In our tests of r²SCAN on magnetic insulators, mostly with a U, the highest optical frequency at Γ, without any longitudinal shift, was typically 1% from the measured one and at worst 35% (17 crystals), and the entropy, which lacks the spins' part, up to 22% too low (4)."}, "notes": ["The force constants are from frozen waves at 6 distinct wavevectors, on a superlattice that is at least 12 Å across.", "The LO–TO splitting is from Born charges and ε∞ found by perturbation theory with PBEsol+U, on the crystal as relaxed in PBEsol+U, with a U of 2.8 eV on Cr, so the longitudinal modes and the highest frequency are less sure than the rest.", "The optical frequencies at Γ are without the shift of the longitudinal modes.", "The sums over the modes are given whether or not the crystal survives to each temperature, and leave out anharmonicity, thermal expansion and the spins' part.", "An instability between the calculated wavevectors could be missed, as could a weak one to a uniform strain.", "The Debye temperature is that of a Debye spectrum with the same mean frequency, and can lie far from the usual one, which rests on the sound waves.", "Wavevectors q are in the reciprocal axes of the conventional cell. After ≡ comes the shortest equivalent one.", "The values leave out spin–orbit coupling.", "The remaining notes are on the crystal's structure and ground state.", "r²SCAN can choose the wrong magnetic order, or give one to a crystal that really has none."], "caution": "Some of these results are doubtful; see the notes after them.", "values": {"has_imaginary_modes": null, "highest_frequency_cm-1": 394, "optical_frequencies_at_gamma_cm-1": [28, 36, 51, 53, 99, 124, 143, 166, 169, 186, 195, 233, 236, 243, 245, 254, 261, 261, 270, 278, 290, 300, 303, 309, 309, 319, 333, 371, 371, 391], "highest_longitudinal_frequency_at_gamma_cm-1": 394, "frequencies_at_zone_boundary_cm-1": {"q = (0, 0, 1/2)": [5, 5, 29, 33, 44, 46, 90, 112, 121, 134, 166, 167, 169, 197, 234, 239, 245, 249, 255, 258, 259, 267, 282, 289, 290, 297, 306, 310, 317, 353, 356, 388, 388], "q = (1, 0, 0) ≡ (0, 1, 0)": [24, 36, 41, 42, 58, 58, 91, 121, 127, 141, 143, 165, 183, 194, 200, 227, 238, 243, 253, 259, 273, 275, 283, 287, 292, 310, 321, 321, 332, 342, 368, 375, 377], "q = (1/2, 1/2, 1/2)": [26, 33, 41, 45, 88, 90, 91, 107, 121, 129, 143, 168, 173, 194, 222, 226, 238, 243, 254, 261, 264, 268, 278, 292, 298, 309, 311, 323, 324, 353, 354, 379, 381], "q = (1/2, 1/2, 0)": [30, 33, 42, 43, 59, 89, 96, 115, 128, 129, 147, 166, 180, 183, 214, 226, 238, 248, 256, 262, 262, 271, 279, 291, 297, 306, 309, 324, 328, 361, 362, 374, 375], "q = (1, 0, 1/2) ≡ (0, 1, 1/2)": [31, 33, 42, 46, 86, 91, 106, 119, 131, 135, 136, 160, 173, 180, 192, 231, 239, 247, 248, 260, 271, 275, 284, 286, 292, 304, 315, 322, 327, 362, 362, 365, 384]}, "dispersion_cm-1": {"(ζ, 0, 0)": {"ζ = 0": [0, 0, 0, 28, 36, 51, 53, 99, 124, 153, 166, 169, 190, 197, 233, 236, 243, 245, 258, 261, 261, 270, 278, 290, 303, 303, 309, 309, 332, 333, 371, 371, 391], "ζ = 1/2*": [30, 36, 39, 44, 61, 93, 102, 105, 114, 134, 155, 161, 179, 205, 208, 223, 239, 243, 253, 255, 267, 270, 278, 291, 300, 302, 310, 323, 332, 360, 363, 373, 377], "ζ = 1": [24, 36, 41, 42, 58, 58, 91, 121, 127, 141, 143, 165, 183, 194, 200, 227, 238, 243, 253, 259, 273, 275, 283, 287, 292, 310, 321, 321, 332, 342, 368, 375, 377]}, "(0, ζ, 0)": {"ζ = 0": [0, 0, 0, 28, 36, 51, 54, 99, 124, 143, 169, 178, 186, 195, 233, 236, 243, 245, 254, 261, 269, 270, 278, 290, 300, 303, 309, 319, 326, 334, 371, 371, 391], "ζ = 1/2*": [12, 26, 35, 37, 42, 68, 90, 93, 132, 137, 155, 157, 190, 193, 215, 232, 241, 249, 257, 261, 266, 277, 285, 286, 298, 306, 312, 317, 329, 338, 370, 373, 384], "ζ = 1": [24, 36, 41, 42, 58, 58, 91, 121, 127, 141, 143, 165, 183, 194, 200, 227, 238, 243, 253, 259, 273, 275, 283, 287, 292, 310, 321, 321, 332, 342, 368, 375, 377]}, "(0, 0, ζ)": {"ζ = 0": [0, 0, 0, 28, 36, 51, 53, 100, 124, 144, 166, 169, 186, 196, 233, 236, 243, 245, 254, 261, 261, 270, 278, 290, 300, 303, 309, 309, 319, 333, 371, 371, 394], "ζ = 1/4*": [5, 6, 30, 32, 49, 49, 64, 103, 118, 142, 168, 168, 178, 196, 233, 238, 245, 246, 253, 260, 261, 269, 279, 290, 294, 300, 308, 309, 318, 340, 366, 378, 393], "ζ = 1/2": [5, 5, 29, 33, 44, 46, 90, 112, 121, 134, 166, 167, 169, 197, 234, 239, 245, 249, 255, 258, 259, 267, 282, 289, 290, 297, 306, 310, 317, 353, 356, 388, 388]}}, "density_of_states": {"bin_width_cm-1": 20, "percent_of_modes": [0, 8, 6, 2, 5, 4, 5, 4, 4, 4, 3, 5, 11, 8, 7, 9, 4, 3, 6, 2]}, "mean_frequency_cm-1": 212, "mean_frequency_by_element_cm-1": {"Ag": 80, "Cr": 239, "Sb": 132, "S": 261}, "debye_temperature_of_the_mean_frequency_K": 407, "widest_gap_cm-1": 0, "zero_point_energy_meV_per_atom": 39.5, "vibrational_free_energy_meV_per_atom": {"50 K": 39, "100 K": 35, "200 K": 17, "298 K": -10, "600 K": -136, "1000 K": -360}, "vibrational_entropy_J_per_K_mol_atoms": {"50 K": 4.6, "100 K": 10.9, "200 K": 22.4, "298 K": 31.0, "600 K": 47.4, "1000 K": 60.0}, "isochoric_heat_capacity_J_per_K_mol_atoms": {"50 K": 6.1, "100 K": 12.7, "200 K": 20.0, "298 K": 22.5, "600 K": 24.3, "1000 K": 24.7}, "isochoric_specific_heat_at_298_K_J_per_g_K": 0.39, "mean_on_site_force_constant_N_per_m": {"Ag": 82, "Cr": 199, "Sb": 160, "S": 140}, "rms_displacement_along_one_axis_at_298_K_Å": null, "rms_displacement_along_one_axis_at_0_K_Å": null, "rms_displacement_by_axis_at_298_K_Å": null}, "structure": {"cell": {"a": 6.295, "b": 10.868, "c": 7.588, "beta": 105.7}, "sites": [["Ag", "4g", 0, 0.1767, 0], ["Cr", "4h", 0, 0.3398, 0.5], ["Sb", "2c", 0, 0, 0.5], ["S", "4i", 0.4135, 0, 0.6821], ["S", "8j", 0.1228, 0.1801, 0.3216]], "relaxed_in": "r²SCAN", "starting_structure": "a calculated one from the Alexandria database"}, "ground_state": {"method": "r²SCAN", "program": "dft", "energy_above_hull_meV_per_atom": 49, "magnetic_order": "antiferromagnetic"}, "notes_on_the_results": {"notes": ["No mode is imaginary at the wavevectors that were calculated. Between them the interpolation dips to 6i cm⁻¹ in a few modes, which is probably its own error. Calculated directly at q = (0, 1/3, 0), where it gave 6i, the lowest mode is 9 cm⁻¹.", "The mode of 5 cm⁻¹ at q = (0, 0, 1/2) is within the calculation's noise of zero, and so might be imaginary.", "The zone's boundary is listed only where a wave doubles the cell. The softest mode there has 44% of its kinetic energy on S, 29% on Sb and 25% on Cr, and moves the atoms mostly along a.", "The spectrum has no gap wider than 6 cm⁻¹.", "The displacements are unsettled and may be far off, and the sums at 50 to 200 K are less sure than the rest, since they rest on the longest waves, which the interpolation makes too soft.", "The forces are those of its calculated antiferromagnetic order at 0 K.", "The dispersion's lines are in the reciprocal axes of the conventional cell, and run from Γ up to the wave that doubles the primitive cell. A point with * is interpolated, which is least sure for the lowest branches, and can make a real mode imaginary. At ζ = 0 the longitudinal modes have their shift for that direction. Here the interpolation may well make the lowest modes too soft.", "The remaining notes are on the crystal's structure and ground state.", "Without a U, the gap in r²SCAN of a compound with moments on an open d shell can be several times too narrow."]}, "run_times": {"this_property": ["r²SCAN single point, 91 runs (spin-polarised): from 42 s (22 atoms, 120 k-points) to 3.9 min (44 atoms, 60 k-points) on 16 vCPUs, summing to 3.5 h.", "r²SCAN single point, 10 runs (132 atoms, 24 k-points, spin-polarised): 6.3 to 7.5 min each on 32 vCPUs (AMD EPYC), summing to 68 min.", "PBEsol+U single point, 12 runs (22 atoms, spin-polarised): from 14 s (12 k-points, light settings) to 38 s (24 k-points) on 4 vCPUs (AMD EPYC), summing to 4.7 min.", "PBEsol+U single point, 2 runs (22 atoms, spin-polarised): 23 s (96 k-points) and 24 s (80 k-points) on 16 vCPUs (AMD EPYC).", "PBEsol+U search for the lowest filling of the orbitals, 2 runs (22 atoms, 9 k-points, spin-polarised, light settings): 15 to 16 s each on 4 vCPUs (AMD EPYC).", "PBEsol+U relaxation (22 atoms, 45 k-points, spin-polarised, 6 steps): 30 s on 16 vCPUs (AMD EPYC).", "PBEsol+U single point with band energies, 3 runs (22 atoms, 80 k-points, spin-polarised): from 22 s (bands at 15 k-points) to 66 s (bands at 106 k-points) on 16 vCPUs, summing to 2.2 min.", "PBEsol+U DFPT permittivity and Born charges with their ground state (22 atoms, 80 k-points, further k-points of its own for the field's response, spin-polarised): 4.4 min on 16 vCPUs (AMD EPYC).", "phonopy, phonon spectrum and thermal properties from given force constants (11 atoms): 2 s on 4 vCPUs (AMD EPYC).", "phonopy, phonon density of states from given force constants (11 atoms): 2 s on 4 vCPUs (AMD EPYC).", "phonopy, phonon dispersion from given force constants (11 atoms): 2 s on 4 vCPUs (AMD EPYC).", "Together these used 95 vCPU-hours."]}}